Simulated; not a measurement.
{"formula": "GdPtF7", "space_group": "P2_1/c", "property": "orbital make-up of the electronic states", "method": {"name": "r²SCAN, with Löwdin's projections of the states", "program": "our DFT code", "known_error": "In our tests on 61 crystals, our DFT code and VASP agreed within 0.05 eV on a centre and 1 point on a share nine times in ten, but another choice of orbitals often changes a share by 10 to 60% of itself, and typically moves a centre by 0.1 eV, or by 0.3 for an early metal's d and 0.7 for a metal's p."}, "notes": ["Our DFT code projects the states on free atoms' orbitals, made orthogonal by Löwdin's method, and our own script averages over energy, so counts and shares are approximate.", "A shell's centre is the mean energy of the middle 80% of its filled states, over all its element's atoms, and its marks are the means around their 10% and 90% points. Its count includes its share of the bonds, so a formally empty shell has one too.", "What a shell has below the lowest energy that is counted, as in the 2s bands of N, O and F, is left out, so its count can be short.", "r²SCAN puts Gd's filled 4f states about 3 eV too high, and its empty ones too low.", "Energies are from the valence-band top, and states are counted down to −12 eV. A shell may have gaps between its marks, so its centre is a mean and needn't be a level. Weight in a distant band can pull a mark far out, and the centre too.", "The shares of the highest filled and the lowest empty state are means over any states that are degenerate with them. Those within 0.3 eV can differ, since a flatter band nearby can outweigh that state.", "The rest of the states lies in shells that aren't named, such as most elements' outer s, or in no orbital, as between the atoms. Most metals' empty p shells aren't projected on, so their neighbours' counts and shares take in part of that weight.", "The d shell of Gd is wide enough to take in part of the neighbours' states, so its weight in the filled states can be too high.", "These states are calculated without spin–orbit coupling, which would split Gd 4f and Pt 5d.", "The remaining notes are on the crystal's structure and ground state.", "The gap of a halide in r²SCAN is typically 25 to 35% too narrow, by our tests.", "With spin–orbit coupling a gap in r²SCAN is usually too narrow, so it needn't be nearer the real one than the gap without.", "r²SCAN can choose the wrong magnetic order, or give one to a crystal that really has none."], "caution": "The crystal's structure or ground state is in some doubt; see the notes after the results.", "structure": {"cell": {"a": 8.916, "b": 5.493, "c": 12.008, "beta": 117.96}, "sites": [["Gd", "4e", 0.1874, 0.2386, 0.264], ["Pt", "4e", 0.2721, 0.7426, 0.0424], ["F", "4e", 0.0264, 0.7452, 0.9504], ["F", "4e", 0.0355, 0.5995, 0.7312], ["F", "4e", 0.2572, 0.5581, 0.1744], ["F", "4e", 0.275, 0.0374, 0.1318], ["F", "4e", 0.2766, 0.0588, 0.4594], ["F", "4e", 0.2924, 0.5675, 0.414], ["F", "4e", 0.4824, 0.2288, 0.3617]], "relaxed_in": "r²SCAN", "starting_structure": "a calculated one from the Materials Project"}, "values": {"filled_shells": {"Gd 5d": {"electrons_per_atom": 0.9, "centre_eV": -3.91, "lower_mark_eV": -6.2, "upper_mark_eV": -1.9}, "Gd 4f": {"electrons_per_atom": 7.0, "centre_eV": -2.27, "lower_mark_eV": -3.0, "upper_mark_eV": -1.9}, "Pt 5d": {"electrons_per_atom": 7.3, "centre_eV": -3.19, "lower_mark_eV": -6.6, "upper_mark_eV": -0.1}, "F 2p": {"electrons_per_atom": 5.5, "centre_eV": -3.33, "lower_mark_eV": -5.8, "upper_mark_eV": -1.4}}, "shares_within_0.3_eV_of_the_valence_band_top_percent": {"Pt 5d": 52, "F 2p": 46, "Gd 5d": 1, "the rest": 1}, "shares_within_0.3_eV_of_the_conduction_band_bottom_percent": {"Pt 5d": 55, "F 2p": 34, "Gd 5d": 3, "Gd 4f": 1, "the rest": 7}, "shares_of_the_highest_filled_state_percent": {"F 2p": 50, "Pt 5d": 49, "the rest": 1}, "shares_of_the_lowest_empty_state_percent": {"Pt 5d": 57, "F 2p": 32, "Gd 5d": 1, "the rest": 9}}, "ground_state": {"method": "r²SCAN", "program": "our DFT code", "energy_above_hull_meV_per_atom": 0, "magnetic_order": "antiferromagnetic", "kind_of_order_is_decided_in_this_method": false}, "notes_on_the_results": {"notes": ["The remaining notes are on the crystal's structure and ground state.", "The magnetic order is undecided, since the lowest states are too close to rank with confidence.", "The ground state's band edges weren't searched for again with spin–orbit coupling, so its gap with that may be too wide."]}, "run_times": {"this_property": ["Our DFT code, r²SCAN single point with density of states (36 atoms, 45 k-points, 420-point k-mesh for the density of states, spin-polarised): 9.7 min on 16 vCPUs (AMD EPYC)."]}}